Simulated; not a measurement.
{"formula": "Th2NpN5", "space_group": "C2/c", "property": "Mössbauer parameters", "of": {"nucleus": "237Np"}, "method": {"name": "r²SCAN", "program": "dft", "known_error": "In our tests its isomer shifts missed 6 measured ones by 6 mm/s on average, of a range of 92."}, "notes": ["The parameters are for atoms at rest. They are calculated with harder PAW data than usual. Velocities are for the γ ray of 59.54 keV. The coupling is eQVzz, for the ground level's tabulated quadrupole moment Q of +3886 mb (Stone, IAEA, INDC(NDS)-0833, 2021).", "The isomer shift is against NpAl₂, from the density at the nucleus by a straight line that is fitted to the measured shifts of 6 sites. So few sites, of which only one is in a metal, make the known error itself unsure. The one of Np(VI) was missed by 16 mm/s when it was left out of the fit. We haven't compared this nucleus's calculated couplings with measured ones.", "Spin–orbit coupling is left out, which can move the gradients at and beside Th and Np. In our tests it moved some heavy elements' by next to nothing, and Bi's in Bi₂Se₃ by over half.", "The remaining notes are on the crystal's structure and ground state.", "The ground state's two gaps alone don't show whether spin–orbit coupling has inverted the bands.", "With spin–orbit coupling a gap in r²SCAN is usually too narrow, unless the bands are inverted, so it needn't be nearer the real one than the gap without."], "values": {"sites": {"Np": {"isomer_shift_mm_per_s": -65, "quadrupole_coupling_mm_per_s": null}}}, "structure": {"cell": {"a": 11.782, "b": 5.646, "c": 7.923, "beta": 110.58}, "sites": [["Th", "8f", 0.1686, 0.4662, 0.3292], ["Np", "4a", 0, 0, 0], ["N", "4e", 0, 0.1714, 0.25], ["N", "8f", 0.1294, 0.2272, 0.0273], ["N", "8f", 0.156, 0.2511, 0.6009]], "relaxed_in": "r²SCAN", "starting_structure": "a calculated one from the Alexandria database"}, "ground_state": {"method": "r²SCAN", "program": "dft", "energy_above_hull_meV_per_atom": 65, "magnetic_order": "none"}, "notes_on_the_results": {"notes": ["At Np the calculation gives a quadrupole coupling eQVzz of +150.09 mm/s, from Vzz = +76.7 at 28° to its shortest bond (to N) and η = 0.92, with Vzz in 10²¹ V/m².", "No quadrupole coupling is given as a value, since the f shell may be partly filled, and this calculation can't be relied on for which of its orbitals are filled.", "The remaining notes are on the crystal's structure and ground state.", "At its size, the gap in r²SCAN is typically 20 to 40% too narrow, by our tests, and can be under half the real one."]}, "run_times": {"this_property": ["r²SCAN single point with electric field gradients (16 atoms, 200 k-points, 800 eV cutoff): 30 s on 16 vCPUs (Intel Xeon)."]}}